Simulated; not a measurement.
{"formula": "SmB6O8[B(OH)3](OH)5", "space_group": "P-1", "property": "band gap", "method": {"name": "HSE06, without phonons or spin–orbit coupling", "program": "our DFT code", "known_error": "In our tests on 19 crystals other than halides to which it gave over 6 eV, HSE06 missed the measured gap, mostly an edge of absorption, by 0.65 eV on average, and was usually too narrow."}, "notes": ["Real 4f levels can lie within the gap, and absorb light below it.", "Coordinates of k are in the reciprocal axes of the conventional cell.", "The remaining notes are on the crystal's structure and ground state.", "Sm is calculated as trivalent, with its 4f electrons held in the core, so their moment and levels are left out. Its PAW file is pslibrary's, regenerated with an added f projector that was set by agreement with VASP.", "Sm's empty 4f level may really lie below the conduction band, and narrow the gap."], "structure": {"cell": {"a": 6.792, "b": 7.124, "c": 12.279, "alpha": 92.61, "beta": 99.63, "gamma": 102.22}, "sites": [["Sm", "2i", 0.2106, 0.2401, 0.4544], ["H", "2i", 0.0427, 0.1639, 0.1348], ["H", "2i", 0.0348, 0.6084, 0.0842], ["H", "2i", 0.1296, 0.5661, 0.6446], ["H", "2i", 0.2025, 0.7405, 0.2244], ["H", "2i", 0.2741, 0.5105, 0.8746], ["H", "2i", 0.3938, 0.2355, 0.0875], ["H", "2i", 0.4501, 0.1727, 0.9099], ["H", "2i", 0.4845, 0.9735, 0.6366], ["B", "2i", 0.066, 0.8295, 0.3625], ["B", "2i", 0.1212, 0.0071, 0.7801], ["B", "2i", 0.2655, 0.756, 0.5447], ["B", "2i", 0.2808, 0.6667, 0.0144], ["B", "2i", 0.3231, 0.2941, 0.7073], ["B", "2i", 0.3432, 0.6241, 0.368], ["B", "2i", 0.4091, 0.4014, 0.225], ["O", "2i", 0.0442, 1.0005, 0.3055], ["O", "2i", 0.1005, 0.8993, 0.8667], ["O", "2i", 0.1217, 0.6923, 0.6191], ["O", "2i", 0.1262, 0.3042, 0.6392], ["O", "2i", 0.1659, 0.8932, 0.4771], ["O", "2i", 0.1751, 0.6936, 0.098], ["O", "2i", 0.1878, 0.5277, 0.9301], ["O", "2i", 0.2058, 0.7387, 0.3068], ["O", "2i", 0.286, 0.5915, 0.4743], ["O", "2i", 0.3018, 0.1338, 0.7782], ["O", "2i", 0.302, 0.4333, 0.308], ["O", "2i", 0.3209, 0.2498, 0.1495], ["O", "2i", 0.4107, 0.4735, 0.7796], ["O", "2i", 0.4494, 0.2702, 0.6243], ["O", "2i", 0.4751, 0.8479, 0.5999], ["O", "2i", 0.4764, 0.7654, 0.0172]], "relaxed_in": "r²SCAN+rVV10", "starting_structure": "a measured one from the Crystallography Open Database"}, "values": {"band_gap_eV": 7.82, "gap_type": "direct", "valence_top_at": "Γ", "conduction_bottom_at": "Γ", "least_direct_gap_eV": 7.82}, "ground_state": {"method": "r²SCAN+rVV10", "program": "our DFT code", "energy_above_hull_meV_per_atom": 0, "band_gap_eV": 6.5, "magnetic_order_without_4f_moments": "none"}, "notes_on_the_results": {"notes": ["The valence bands are as high at the zone-boundary point k = (0, 0, 0.5), to within 0.01 eV."]}, "run_times": {"this_property": ["Our DFT code, HSE06 single point with band energies (64 atoms, 12 k-points, bands at 7 k-points): 8.5 min on 16 vCPUs (AMD EPYC)."]}}